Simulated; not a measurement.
{"material": "HfO2 with Sm on 18.8% of the cation sites and compensating vacancies on 4.69% of the O sites, stress-free", "series": ["HfO2 with 6 X on cation sites and 3 anion vacancies, in a cell of 32 formula units, stress-free: the element X changes", "HfO2 with 2n Sm on cation sites and n anion vacancies, in a cell of 32 formula units, stress-free: the number n changes", "Fluorite oxides with 6 Sm on cation sites and 3 anion vacancies, in a cell of 32 formula units, stress-free: the host changes"], "method": "Plane-wave PAW DFT in our DFT code, with static nuclei, in a neutral periodic cell of 32 formula units, Hf26Sm6O61. Structures were searched with the learned potential PET-MAD, which also proposed the steps, and relaxed on r²SCAN+rVV10's forces at the k-point (¼, ¼, ¼). Values in r²SCAN, PBEsol and LDA are each relaxed again in that functional, on its own lattice, and HSE06's are single points on the r²SCAN+rVV10 structures. Energies, gaps and charges are taken on four k-points that include Γ, after a search for lower electronic states, which also tries spin in the main method, and in the others if the gap is narrow. A gap is between the last filled and the first empty level there, a defect's included. The smooth cutoff is centred at 570 eV, or 510 eV in HSE06. The cell's edges are free and its angles held, but for the monoclinic phase's own. The polar phase's long axis is a, its polar and spacer layers alternate along b, and its polar axis is c. Space groups are those of the pure oxides. Each phase was tested for a plateau by relaxing its atoms further, towards 0.001 eV/Å, and then its cell if they moved, and any fall of over 0.5 meV per formula unit was kept. The cations are in one fixed quasi-random arrangement. The 4f shell of Sm is held in the core. Coordinations are Hoppe's effective ones, with their weighted bond lengths. PET-MAD tried each compensating vacancy or guest anion on each site in turn, separately in each stress-free phase. With several such vacancies that reaches only a few of their arrangements, so a phase's lowest one may lie several to tens of meV per formula unit under the one that is given. The search for the tetragonal phase leans against forms in which Hf and Zr lose their eighth bond, and of two searches for a sevenfold phase, one that keeps it whole is preferred to one that half collapses. Two cells' levels are lined up by the mean electrostatic potential at their O atoms. There is no vibrational, surface or interface energy.", "known_errors": ["The checks against measurements give mean differences, for r²SCAN+rVV10 unless another method is named. Our marks were set beforehand. A value's is in brackets, and changes between compositions or stresses have to be within 50% of their size, with 80% going the right way.", "The polar phase's lattice constants, against measured ones of HfO2 with Ce, Y or Zr and of ZrO2: 0.6% off on 16 values (mark 1%). This met our marks.", "The HSE06 gap, against a film of Hf0.5Zr0.5O2: 6% too high on 1 value (mark 10%). This met our marks.", "The tetragonal phase's energy over the monoclinic's at 0 K, against the heats of that change in hot HfO2 and ZrO2: 28% too high on 2 values (mark 30%); the change is 98% off. This missed our marks.", "Whether the dopants with which one lab found a high remanent polarisation (Y, La, Sr, Ba, Nd, Sm and Er) favour polar over monoclinic HfO2, at 6.25%, more than those with a low one (Al, Ga, In, Mg, Co and Ni): 42 of 42 pairs go the right way. This met our marks. The order within either group wasn't tested.", "Which way HfO2's phases move with more Y, Sr, Ba, Mg or Ce, against experiment: 5 of 6 go the right way. This met our marks. The wrong one is Mg's.", "Other dopants weren't checked, nor the effects of vacancies or strain.", "VASP's r²SCAN+rVV10 differs by 6% on 23 energies (of 36 meV per formula unit on average).", "In undoped crystals, on 33 energies (of 47 meV per formula unit on average), the differences from the RPA are 6% for r²SCAN+rVV10, 33% for r²SCAN, 13% for PBEsol, 35% for LDA and 50% for HSE06.", "A doped cell's stress-free phases are searched twice, the second time harder. So a lower form may remain.", "Another quasi-random arrangement of the dopants changed 84 energies between phases by 24% on average, and 28 meV per formula unit at most."], "doubts": ["Some of these results are doubtful; see the notes after them."], "energy_over_the_polar_phase_meV_per_formula_unit": {"monoclinic (P2₁/c)": {"r²SCAN+rVV10": 8.5, "r²SCAN": -8.7, "PBEsol": -7.7, "LDA": 9.3, "HSE06": -18.2, "methods_agree_on_the_sign": "no"}, "antipolar orthorhombic (Pbca)": {"r²SCAN+rVV10": 4.4, "r²SCAN": 5.1, "PBEsol": 5.5, "LDA": 5.8, "HSE06": 8.3, "methods_agree_on_the_sign": "yes"}, "tetragonal (P4₂/nmc)": {"r²SCAN+rVV10": -71.0, "r²SCAN": -66.0, "PBEsol": -63.8, "LDA": -73.2, "HSE06": -65.7, "methods_agree_on_the_sign": "yes"}}, "lowest_of_these": {"r²SCAN+rVV10": "tetragonal", "r²SCAN": "tetragonal", "PBEsol": "tetragonal", "LDA": "tetragonal", "HSE06": "tetragonal"}, "r²SCAN+rVV10_over_the_polar_phase_in_two_other_quasi_random_arrangements_searched_once_meV_per_formula_unit": [{"monoclinic": -10.7, "antipolar": -40.3, "tetragonal": -93.1}, {"monoclinic": -9.7, "antipolar": -22.9, "tetragonal": -83.9}], "changes": {"from": "HfO2, stress-free", "the monoclinic (P2₁/c) phase's energy over the polar phase's, in meV per formula unit": {"r²SCAN+rVV10": 52.7, "r²SCAN": 53.0, "PBEsol": 53.1, "LDA": 58.9, "HSE06": 51.1, "methods_agree_on_the_sign": "yes"}, "the antipolar orthorhombic (Pbca) phase's energy over the polar phase's, in meV per formula unit": {"r²SCAN+rVV10": 24.2, "r²SCAN": 21.1, "PBEsol": 22.2, "LDA": 24.4, "HSE06": 21.7, "methods_agree_on_the_sign": "yes"}, "the tetragonal (P4₂/nmc) phase's energy over the polar phase's, in meV per formula unit": {"r²SCAN+rVV10": -152.3, "r²SCAN": -148.7, "PBEsol": -139.1, "LDA": -141.5, "HSE06": -142.9, "methods_agree_on_the_sign": "yes"}, "the polar phase's gap, in eV": {"r²SCAN+rVV10": -0.72, "r²SCAN": -0.67, "PBEsol": -0.53, "LDA": -0.55, "HSE06": -0.74, "methods_agree_on_the_sign": "yes"}, "the polar phase's last filled and first empty levels, in eV": {"HSE06": [0.03, -0.71]}}, "phases": {"polar orthorhombic (Pca2₁)": {"search": "PET-MAD relaxed 507 starts, of which 130 kept this phase, and r²SCAN+rVV10 refined 9.", "r²SCAN+rVV10": {"a_b_c_A": [5.238, 5.122, 5.142], "volume_per_cation_site_A3": 34.49, "by_element": {"Sm": {"coordination": 7.0, "bond_A": 2.355, "bader_charge_e": 2.21}, "Hf": {"coordination": 6.5, "bond_A": 2.128, "bader_charge_e": 2.72}, "O": {"coordination": 3.3, "bond_A": 2.152, "bader_charge_e": -1.38}}, "mean_anion_shifts_from_fluorite_A": {"tetragonal_along_a": 0.248, "polar_along_c": 0.184, "antipolar_along_c": 0.189}, "rms_shift_from_the_pure_phase_A": 0.31}, "r²SCAN": {"a_b_c_A": [5.256, 5.135, 5.156]}, "PBEsol": {"a_b_c_A": [5.23, 5.117, 5.139]}, "LDA": {"a_b_c_A": [5.18, 5.076, 5.095]}, "gap_eV": {"r²SCAN+rVV10": 4.26, "r²SCAN": 4.31, "PBEsol": 3.85, "LDA": 3.82, "HSE06": 5.4}, "lowest_sites_found": [{"what": "anion vacancy", "bonded_sites": ["Hf", "Sm", "Sm"], "nearest_dopant_A": 2.1, "nearest_vacancy_A": 6.4}, {"what": "anion vacancy", "bonded_sites": ["Hf", "Hf", "Hf"], "nearest_dopant_A": 4.2, "nearest_vacancy_A": 3.0}, {"what": "anion vacancy", "bonded_sites": ["Hf", "Hf", "Hf"], "nearest_dopant_A": 3.7, "nearest_vacancy_A": 3.0}]}, "monoclinic (P2₁/c)": {"search": "PET-MAD relaxed 355 starts, of which 198 kept this phase, and r²SCAN+rVV10 refined 18.", "r²SCAN+rVV10": {"a_b_c_A": [5.333, 5.198, 5.214], "angles_deg": [90.0, 90.0, 98.3], "volume_per_cation_site_A3": 35.75, "by_element": {"Sm": {"coordination": 6.6, "bond_A": 2.332, "bader_charge_e": 2.19}, "Hf": {"coordination": 6.4, "bond_A": 2.119, "bader_charge_e": 2.71}, "O": {"coordination": 3.3, "bond_A": 2.142, "bader_charge_e": -1.37}}}, "r²SCAN": {"a_b_c_A": [5.356, 5.215, 5.226], "angles_deg": [90.0, 90.0, 98.5]}, "PBEsol": {"a_b_c_A": [5.331, 5.196, 5.215], "angles_deg": [90.0, 90.0, 98.7]}, "LDA": {"a_b_c_A": [5.278, 5.151, 5.172], "angles_deg": [90.0, 90.0, 98.6]}, "gap_eV": {"r²SCAN+rVV10": 4.3, "r²SCAN": 4.33, "PBEsol": 3.82, "LDA": 3.8, "HSE06": 5.42}, "last_filled_and_first_empty_levels'_shifts_from_the_polar_phase_eV": {"HSE06": [-0.05, -0.04]}, "lowest_sites_found": [{"what": "anion vacancy", "bonded_sites": ["Hf", "Sm", "Sm"], "nearest_dopant_A": 2.0, "nearest_vacancy_A": 5.6}, {"what": "anion vacancy", "bonded_sites": ["Hf", "Hf", "Hf"], "nearest_dopant_A": 3.8, "nearest_vacancy_A": 5.2}, {"what": "anion vacancy", "bonded_sites": ["Hf", "Hf", "Hf"], "nearest_dopant_A": 3.6, "nearest_vacancy_A": 5.2}]}, "antipolar orthorhombic (Pbca)": {"search": "PET-MAD relaxed 315 starts, of which 215 kept this phase, and r²SCAN+rVV10 refined 12.", "r²SCAN+rVV10": {"a_b_c_A": [5.242, 5.108, 5.143], "volume_per_cation_site_A3": 34.43, "by_element": {"Sm": {"coordination": 6.9, "bond_A": 2.36, "bader_charge_e": 2.2}, "Hf": {"coordination": 6.5, "bond_A": 2.126, "bader_charge_e": 2.71}, "O": {"coordination": 3.3, "bond_A": 2.148, "bader_charge_e": -1.37}}}, "r²SCAN": {"a_b_c_A": [5.261, 5.122, 5.162]}, "PBEsol": {"a_b_c_A": [5.235, 5.107, 5.14]}, "LDA": {"a_b_c_A": [5.184, 5.066, 5.092]}, "gap_eV": {"r²SCAN+rVV10": 4.31, "r²SCAN": 4.38, "PBEsol": 3.84, "LDA": 3.78, "HSE06": 5.45}, "last_filled_and_first_empty_levels'_shifts_from_the_polar_phase_eV": {"HSE06": [-0.04, 0.02]}, "lowest_sites_found": [{"what": "anion vacancy", "bonded_sites": ["Hf", "Sm", "Sm"], "nearest_dopant_A": 2.0, "nearest_vacancy_A": 5.3}, {"what": "anion vacancy", "bonded_sites": ["Hf", "Hf", "Hf"], "nearest_dopant_A": 3.6, "nearest_vacancy_A": 4.7}, {"what": "anion vacancy", "bonded_sites": ["Hf", "Hf", "Hf"], "nearest_dopant_A": 3.7, "nearest_vacancy_A": 4.7}]}, "tetragonal (P4₂/nmc)": {"search": "PET-MAD relaxed 219 starts, of which 216 kept this phase, and r²SCAN+rVV10 refined 18.", "r²SCAN+rVV10": {"a_b_c_A": [5.15, 5.141, 5.142], "volume_per_cation_site_A3": 34.04, "by_element": {"Sm": {"coordination": 7.4, "bond_A": 2.381, "bader_charge_e": 2.21}, "Hf": {"coordination": 6.6, "bond_A": 2.135, "bader_charge_e": 2.73}, "O": {"coordination": 3.4, "bond_A": 2.16, "bader_charge_e": -1.38}}, "rms_shift_from_the_pure_phase_A": 0.39, "share_of_Hf_and_Zr_with_eight_bonds_of_those_that_vacancies_allow": 0.25}, "r²SCAN": {"a_b_c_A": [5.18, 5.15, 5.161]}, "PBEsol": {"a_b_c_A": [5.141, 5.136, 5.137]}, "LDA": {"a_b_c_A": [5.095, 5.093, 5.092]}, "gap_eV": {"r²SCAN+rVV10": 4.48, "r²SCAN": 4.56, "PBEsol": 3.97, "LDA": 3.9, "HSE06": 5.65}, "last_filled_and_first_empty_levels'_shifts_from_the_polar_phase_eV": {"HSE06": [0.15, 0.41]}, "note": "It's nearer to the cubic phase than to the tetragonal one, and that shift is from the cubic one.", "lowest_sites_found": [{"what": "anion vacancy", "bonded_sites": ["Hf", "Hf", "Hf", "Sm"], "nearest_dopant_A": 2.2, "nearest_vacancy_A": 3.6}, {"what": "anion vacancy", "bonded_sites": ["Hf", "Hf", "Hf", "Hf"], "nearest_dopant_A": 4.3, "nearest_vacancy_A": 5.7}, {"what": "anion vacancy", "bonded_sites": ["Hf", "Hf", "Hf", "Sm"], "nearest_dopant_A": 2.2, "nearest_vacancy_A": 3.6}]}, "non-polar orthorhombic (Pbcn)": {"search": "PET-MAD relaxed 507 starts, of which 0 kept this phase, and r²SCAN+rVV10 refined 2.", "not_found": "In r²SCAN+rVV10 it relaxed to a structure nearer to the tetragonal phase. It ended 0.35 Å rms from the pure tetragonal phase, with 4 atoms over 0.7 Å from its sites, and 21% of the way to the antipolar phase. That end lies at -21.5 meV per formula unit from the polar phase."}}, "r²SCAN+rVV10_structure_of_the_polar_phase": {"cell_A": [[10.476, 0.0, 0.0], [0.0, 10.244, 0.0], [0.0, 0.0, 10.284]], "fractional_positions": {"Sm": "0.0026 0.9922 0.9966; 0.2410 0.5062 0.2594; 0.5134 0.2306 0.2665; 0.4976 0.4986 0.5082; 0.5018 0.7554 0.7537; 0.7323 0.5074 0.2513", "Hf": "0.0123 0.0141 0.4863; 0.9815 0.2522 0.2493; 0.9817 0.2478 0.7460; 0.0177 0.5054 0.9987; 0.0090 0.5201 0.5038; 0.9860 0.7402 0.2448; 0.0108 0.7443 0.7569; 0.2351 0.0144 0.2487; 0.2238 0.0117 0.7355; 0.2567 0.2258 0.9811; 0.2578 0.2484 0.4940; 0.2386 0.5138 0.7468; 0.2682 0.7373 0.9992; 0.2697 0.7527 0.4977; 0.5114 0.0064 0.0099; 0.4938 0.0083 0.5153; 0.4813 0.2432 0.7573; 0.5120 0.5075 0.9966; 0.4853 0.7479 0.2429; 0.7587 0.0055 0.2395; 0.7330 0.0163 0.7616; 0.7674 0.2447 0.0011; 0.7640 0.2316 0.5021; 0.7375 0.4985 0.7603; 0.7627 0.7341 0.9863; 0.7554 0.7372 0.5024", "O": "0.1401 0.1529 0.1246; 0.1156 0.1521 0.3710; 0.1214 0.1480 0.6173; 0.1176 0.1440 0.8620; 0.0648 0.4090 0.1697; 0.1536 0.4095 0.4452; 0.0610 0.4199 0.6875; 0.1857 0.4039 0.9327; 0.1250 0.6603 0.1204; 0.1113 0.6568 0.3808; 0.1405 0.6484 0.6257; 0.1209 0.6327 0.8767; 0.0724 0.9116 0.1954; 0.1763 0.9160 0.4248; 0.0653 0.9043 0.6500; 0.1633 0.8769 0.8817; 0.3791 0.1196 0.1184; 0.3642 0.1023 0.3849; 0.3751 0.1295 0.6244; 0.3588 0.0964 0.8663; 0.3753 0.3576 0.3782; 0.3264 0.3604 0.6578; 0.4238 0.3351 0.9304; 0.3848 0.6169 0.1181; 0.3669 0.6352 0.3753; 0.3710 0.6270 0.6303; 0.3664 0.6038 0.8773; 0.3216 0.8539 0.1721; 0.4414 0.8543 0.4156; 0.3483 0.8866 0.6446; 0.4165 0.8512 0.9386; 0.6516 0.1290 0.1193; 0.6347 0.0789 0.3919; 0.6223 0.1422 0.6366; 0.6098 0.1366 0.8789; 0.5416 0.4186 0.1655; 0.6456 0.3552 0.4144; 0.5713 0.4032 0.7040; 0.6816 0.4045 0.9338; 0.6281 0.6592 0.1152; 0.6217 0.6707 0.3782; 0.6539 0.6200 0.6257; 0.6278 0.6297 0.8765; 0.5822 0.9105 0.1790; 0.6526 0.8867 0.6128; 0.6521 0.8946 0.9007; 0.8885 0.1144 0.1314; 0.8704 0.1215 0.3714; 0.8772 0.0945 0.6240; 0.8579 0.1228 0.8691; 0.8207 0.3361 0.1649; 0.9098 0.3593 0.4207; 0.8196 0.3425 0.6658; 0.9314 0.3461 0.9181; 0.8856 0.6169 0.1164; 0.8730 0.6216 0.3812; 0.8925 0.6541 0.6248; 0.8767 0.6066 0.8725; 0.8381 0.8587 0.1284; 0.8759 0.8756 0.4015; 0.8803 0.8616 0.8465"}}, "notes_on_the_results": {"doubts": ["The cell that is listed as the polar phase is strongly distorted, and lies 35% of the way to the tetragonal phase. The other energies count from it.", "Of two searches for the stress-free antipolar phase, before any neutral vacancy was added, the less distorted cell was kept, which lay 18% of the way to another phase or variant. The other, at 32%, was 30 meV per formula unit lower in r²SCAN+rVV10.", "The cell that is listed as tetragonal is so only on average. It has distorted with the cell's own period, and only 25% of the Hf and Zr that could have eight bonds keep them. An undistorted tetragonal phase would lie higher."]}, "run_times": ["one phase's search with PET-MAD, and its r²SCAN+rVV10 relaxations in our DFT code, 20 runs (93 atoms): 1,156 to 6,276 s each on 8 vCPUs (AMD EPYC, Intel Xeon).", "tighter r²SCAN+rVV10 relaxations of the phases in our DFT code, 12 runs (93 atoms): 62 to 466 s each on 8 vCPUs (AMD EPYC, Intel Xeon).", "r²SCAN+rVV10 single points in our DFT code, with a search for lower electronic states and Bader charges (93 atoms): 447 s on 16 vCPUs (AMD EPYC 9R45).", "the phases, bands and saddle relaxed again in r²SCAN, in our DFT code, with steps from PET-MAD (93 atoms): 423 s on 8 vCPUs (AMD EPYC).", "tighter r²SCAN relaxations of the phases in our DFT code (93 atoms): 195 s on 8 vCPUs (AMD EPYC).", "r²SCAN single points in our DFT code, with a search for lower electronic states (93 atoms): 401 s on 16 vCPUs (AMD EPYC 9755).", "the phases, bands and saddle relaxed again in PBEsol, in our DFT code, with steps from PET-MAD (93 atoms): 450 s on 8 vCPUs (Intel Xeon).", "tighter PBEsol relaxations of the phases in our DFT code (93 atoms): 190 s on 8 vCPUs (AMD EPYC).", "PBEsol single points in our DFT code, with a search for lower electronic states (93 atoms): 186 s on 16 vCPUs (Intel Xeon 6975P-C).", "the phases, bands and saddle relaxed again in LDA, in our DFT code, with steps from PET-MAD (93 atoms): 269 s on 8 vCPUs (AMD EPYC).", "tighter LDA relaxations of the phases in our DFT code (93 atoms): 202 s on 8 vCPUs (AMD EPYC).", "LDA single points in our DFT code, with a search for lower electronic states (93 atoms): 96 s on 16 vCPUs (AMD EPYC).", "HSE06 single points in our DFT code, with a search for lower electronic states (93 atoms): 40 s on one H100.", "r²SCAN+rVV10 single points in our DFT code, with a search for lower electronic states, 2 runs (93 atoms): 167 to 404 s each on 16 vCPUs (AMD EPYC, Intel Xeon)."]}